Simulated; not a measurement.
{"formula": "BaZn2O3", "space_group": "Immm", "property": "doping limits", "method": {"name": "r²SCAN supercells of the charged native defects, at one k-point, corrected for their size, and set against HSE06's band edges", "program": "VASP 6.6.1, with our DFT code for the band edges and the permittivity, and pydefect 0.10.1 for the correction", "known_error": "Where two crystals' limits differed by 0.75 eV or more, the one with the lower value had reached the higher measured carrier density in 26 of 26 p-type pairs, mostly against three oxides, and 36 of 47 n-type ones, and in wide gaps the limits can be too hopeful by 0.7 eV or more."}, "notes": ["The limits are from vacancies of Ba, Zn and O; interstitial Ba, Zn and O; the antisites O on Ba, O on Zn, Ba on O and Zn on O. Net charges are in brackets, with any spin. With its electrons paired, each is taken at its usual charges, or, if it has none, at growing charges of both signs, up to one that is too great for it, and beyond 4 only as far as its ions' full charges lead. Unpaired electrons are tried where one of those states has a level for them. A listed state needn't be the defect's stable one anywhere in the gap, and at a high charge may include carriers that the host traps beside it. The supercell has 54 atoms, and its images lie 9.9 Å apart. There, at one mean-value k-point, away from Γ, VASP relaxed 69 defect structures with PBEsol, and then, with r²SCAN, each defect's best at each charge that it held. A relaxation stops, often at its first step in the second functional, once it is predicted to gain under 4 meV more in the first or 8 meV in the second, and that gain is counted. One that runs out of steps may have up to 50 meV left. The size correction (after Kumagai and Oba) uses a static permittivity of 16 to 39 by axis.", "A limit is the Fermi level at which the first of these native defects costs nothing, and says nothing of whether a dopant dissolves or is shallow.", "The remaining notes are on the crystal's structure and ground state.", "The gap of an oxide of Zn, Cd, In or tetravalent Sn in r²SCAN is often half the real one."], "caution": "Some of these results are doubtful; see the notes after them.", "values": {"host_band_gap_eV": 3.15, "p_type_limit_above_valence_band_eV": 0.62, "n_type_limit_below_conduction_band_eV": 0.21, "growth_for_these_limits": "the best for each doping"}, "structure": {"cell": {"a": 3.531, "b": 4.31, "c": 10.47}, "sites": [["Ba", "2a", 0, 0, 0], ["Zn", "4i", 0, 0, 0.3111], ["O", "2c", 0.5, 0.5, 0], ["O", "4j", 0.5, 0, 0.2146]], "relaxed_in": "r²SCAN", "starting_structure": "a calculated one from the Alexandria database"}, "ground_state": {"method": "r²SCAN", "program": "our DFT code", "energy_above_hull_meV_per_atom": 23, "magnetic_order": "none"}, "notes_on_the_results": {"notes": ["Aligned by the mean electrostatic potential, HSE06's valence-band top lies 0.84 eV below r²SCAN's, and its conduction-band bottom 0.24 eV above r²SCAN's, whose gap is 2.07 eV with the supercell's settings. The chemical potentials are bounded by the crystal's competing phases, calculated in our DFT code with r²SCAN at 0 K, and by O₂ at 1000 K and 1 bar, with free energies from CODATA and the NIST-JANAF tables. Any lower form of its own formula is ignored. These energies put the crystal 23 meV per atom above its competing phases of other formulas, which is within the functional's error, so it is taken as level with them, which narrows the chemical potentials' range or fixes them.", "p-type limit: 0.62 eV, counted from the valence-band top into the gap. With the Fermi level there, the O vacancy (2+) costs nothing. This is with chemical potentials, counted from the elements at 0 K, of −4.68 eV for Ba, −2.17 eV for Zn and −1.10 eV for O, in equilibrium with O₂ gas at 1000 K and 1 bar, solid ZnO from the Materials Project and solid BaZnO₂ from the Materials Project.", "In that growth, with the Fermi level at the valence-band top, the formation energies, in the order in which the donors would pin it, are −1.24 eV for the O vacancy (2+), 0.65 eV for Zn on O (4+), 1.62 eV for interstitial Zn (2+), 2.63 eV for Zn on O (3+, spin 1/2), 3.60 eV for Ba on O (4+), 1.33 eV for the O vacancy (+, spin 1/2), 3.65 eV for Zn on O (2+), 7.93 eV for Ba on O (3+, spin 1/2), 5.78 eV for interstitial Ba (2+), 4.90 eV for O on Zn (+, spin 1/2), 4.99 eV for interstitial Zn (+, spin 1/2), 11.14 eV for Ba on O (2+) and 6.50 eV for Zn on O (+, spin 1/2). For a lower form of Ba on O (2+) there is only a rough estimate from PBEsol, by which it would pin the Fermi level later. Around the O vacancy (2+), its 4 nearest Zn (at first 2.03 to 2.17 Å away) move about 0.2 Å outwards.", "n-type limit: 0.21 eV, counted from the conduction-band bottom into the gap. With the Fermi level there, the Ba vacancy (2−) costs nothing. This is with chemical potentials, counted from the elements at 0 K, of −2.54 eV for Ba, −0.04 eV for Zn and −3.24 eV for O, in equilibrium with solid ZnO from the Materials Project, solid BaZnO₂ from the Materials Project and solid BaZn₁₃ from the Materials Project.", "In that growth, with the Fermi level at the conduction-band bottom, the formation energies, in the order in which the acceptors would pin it, are −0.42 eV for the Ba vacancy (2−), −0.12 eV for the Zn vacancy (2−), 1.49 eV for O on Ba (4−), 3.00 eV for O on Zn (4−), 1.81 eV for interstitial O (2−), 2.78 eV for O on Ba (3−, spin 1/2), 3.68 eV for O on Zn (3−, spin 1/2), 7.26 eV for Zn on O (4−), 3.77 eV for O on Ba (2−), 6.18 eV for Zn on O (3−, spin 1/2), 4.17 eV for O on Zn (2−), 5.30 eV for Zn on O (2−), 3.21 eV for interstitial O (−, spin 1/2), 5.19 eV for Zn on O (−, spin 1/2), 6.02 eV for O on Zn (−, spin 1/2) and 6.92 eV for O on Ba (−, spin 1/2). Where a defect costs more at a greater charge, by these energies it never takes that charge with the Fermi level in the gap. For a lower form of O on Zn (4−), Ba on O (2−) and Ba on O (4−) there is only a rough estimate from PBEsol, by which each would pin the Fermi level later. Around the Ba vacancy (2−), its 8 nearest O (at first 2.79 to 2.86 Å away) move about 0.1 Å outwards, and its 2 nearest Zn (at first 3.26 Å away) move about 0.1 Å inwards.", "HSE06 often falls short in a gap this wide. DD-RSH-CAM, a hybrid whose exact exchange follows the crystal's screening in r²SCAN, puts the band edges 4.4 eV apart, by our DFT code and without spin–orbit coupling. In oxides that is often 0.5 eV or more too wide. With its edges in place of HSE06's, the same defects would give a p-type limit of 1.58 eV and an n-type limit of 0.51 eV. In our tests on four oxides and nitrides, published n-type limits lay within about 0.2 eV of DD-RSH-CAM's, and three p-type ones between the two hybrids'.", "Interstitial Ba (3+), O on Ba (2+), O on Ba (+), O on Zn (2+), O on Zn (4+) and O on Zn (3+) are left out, since each doesn't hold that charge here, and takes electrons from the valence band or from distant atoms. Whether a defect holds a charge was tested only in PBEsol or r²SCAN, so a state that is left out might be held with the Fermi level between r²SCAN's band edge and HSE06's. The p-type limit lies beyond r²SCAN's own band edge, so such a state could pin the Fermi level sooner. A hole or an electron in a wide orbital that is made of a band's own states is taken to move with that band's edge from r²SCAN to HSE06. The formation energies above include that change, which is 0.24 eV for interstitial Zn (+, spin 1/2), 0.84 eV for O on Zn (+, spin 1/2), 0.49 eV for Ba on O (2+), 0.24 eV for Ba on O (3+, spin 1/2), 0.84 eV for O on Ba (−, spin 1/2), 0.49 eV for Zn on O (4−) and 0.24 eV for Zn on O (3−, spin 1/2)."]}, "run_times": {"this_property": ["Our DFT code, r²SCAN single point (6 atoms, 128 k-points): 3 s on 4 vCPUs (AMD EPYC 9R14).", "Our DFT code, HSE06 single point (6 atoms, 128 k-points): 16 s on 16 vCPUs (AMD EPYC).", "Our DFT code, r²SCAN single point with band energies (6 atoms, 243 k-points, bands at 4 k-points): 7 s on 4 vCPUs (Intel Xeon).", "Our DFT code, r²SCAN DFPT Γ-point phonons, permittivity and Born charges with their ground state (6 atoms, 200 k-points, further k-points of its own for the field's response): 15 s on 16 vCPUs (AMD EPYC).", "pydefect, finite-size charge corrections, 99 runs: 2 to 4 s each on 4 vCPUs, summing to 4.5 min.", "Our DFT code, r²SCAN DFPT permittivity and Born charges with their ground state (6 atoms, 200 k-points, further k-points of its own for the field's response): 26 s on 4 vCPUs (AMD EPYC).", "Our DFT code, RPA@r²SCAN dielectric matrix at one q-point with its ground state (6 atoms, 9 k-points, 715 empty bands, 150 eV screening cutoff): 11 s on 4 vCPUs (AMD EPYC).", "Our DFT code, DD-RSH-CAM single point (6 atoms, 128 k-points): 29 s on 16 vCPUs (Intel Xeon).", "Its runs, timed or not, include those on the perfect crystal, and any on an element, but not those behind its hull of competing phases."]}}